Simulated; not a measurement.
{"formula": "FeRhTeO6", "space_group": "P4_2nm", "property": "relaxed structure and formation energy", "method": {"name": "r²SCAN+U (U = 2.5 eV on Fe)", "program": "dft", "known_error": "On oxides and halides with a U in our tests, it missed measured formation enthalpies by 0.03 eV per atom and volumes by 1% on average. Its competing phases and elements may have used any of our builds. Put on one zero, their energies agreed within 0.13 meV per atom in nine of ten, but about one magnetic run in fifty ended in another state."}, "notes": ["A learned potential took the relaxation's first steps, and DFT finished it. No distortion of lower symmetry was looked for, except any that an order of spins or orbitals brings, so the crystal may be unstable against one.", "The values with spin–orbit coupling rest on a further run, with no atom moved and the spins started along c. All the others leave it out.", "The hull is built from a list of measured and predicted phases of these elements, in the same method. Most of those were relaxed by a learned potential and then loosely by DFT, which in a few left the potential's cell as it was.", "The energies of the metals with a U, and of O₂, F₂ and Cl₂, each have a shift that is fitted to measured formation enthalpies.", "A label such as O1 counts that element's sites, in the structure's order.", "The formation energy is relative to Fe's fitted energy, fcc Rh, trigonal Te and O₂'s fitted energy.", "Our list of phases has no other structure of this formula, so none was compared.", "Its gap is called direct or indirect in the zone of the magnetic cell, which is twice as large as the crystal's primitive cell and folds its bands.", "In our tests on oxides, the gap in r²SCAN with a U missed measured ones by 0.5 eV on average, and was about as often too wide as too narrow.", "r²SCAN+U can choose the wrong magnetic order, or give one to a crystal that really has none."], "structure": {"cell": {"a": 4.616, "c": 9.185}, "sites": [["Fe", "2a", 0, 0, 0], ["Rh", "2a", 0, 0, 0.33], ["Te", "2a", 0, 0, 0.6652], ["O", "4c", 0.1901, 0.1901, 0.8272], ["O", "4c", 0.1917, 0.1917, 0.503], ["O", "4c", 0.2019, 0.2019, 0.1613]], "relaxed_in": "r²SCAN+U (U = 2.5 eV on Fe)", "before_relaxation": {"source": "a calculated one from the Alexandria database", "space_group": "P4_2nm", "cell": {"a": 4.671, "c": 9.306}, "sites": [["Fe", "2a", 0, 0, 0], ["Rh", "2a", 0, 0, 0.3304], ["Te", "2a", 0, 0, 0.6655], ["O", "4c", 0.1901, 0.1901, 0.829], ["O", "4c", 0.1918, 0.1918, 0.5021], ["O", "4c", 0.1999, 0.1999, 0.1614]]}}, "values": {"formation_energy_eV_per_atom": -1.306, "energy_above_hull_meV_per_atom": 0, "band_gap_eV": 1.05, "gap_is_direct": true, "least_direct_gap_eV": 1.05, "density_g_per_cm3": 6.49, "volume_Å3_per_atom": 10.87, "magnetic_order": "antiferromagnetic", "kind_of_order_is_decided_in_this_method": true, "net_moment_μB_per_formula_unit": 0.0, "formation_energy_with_spin_orbit_eV_per_atom": -1.299, "band_gap_with_spin_orbit_eV": 1.06, "dimensions_of_bonding": 3, "is_polar": true, "nearest_neighbours_Å": {"Te–O": 1.94, "Fe–O": 1.98, "Rh–O": 2.02}, "neighbours": {"Fe": "6 O (2 at 1.98 and 4 at 2.01 Å) [FeO₆ octahedron, angles 76 to 100°]", "Rh": "6 O (4 at 2.02 and 2 at 2.03 Å) [RhO₆ octahedron, angles 76 to 101°]", "Te": "6 O (2 at 1.94 and 4 at 1.95 Å) [TeO₆ octahedron, angles 80 to 100°]", "O1": "1 Te at 1.94 Å, 1 Fe at 2.01 Å and 1 Rh at 2.02 Å", "O2": "1 Te at 1.95 Å, 1 Fe at 2.01 Å and 1 Rh at 2.02 Å", "O3": "1 Te at 1.95 Å, 1 Fe at 1.98 Å and 1 Rh at 2.03 Å"}, "shortest_distances_of_other_pairs_Å": {"Fe–Rh": 3.03}, "lowest_mixture_of_other_formulas": [{"formula": "Fe2TeO6", "space_group": "P4_2/mnm", "share_of_atoms": 0.5, "formation_energy_eV_per_atom": -1.507, "structure_is_from": "the Materials Project"}, {"formula": "RhO2", "space_group": "P4_2/mnm", "share_of_atoms": 0.333, "formation_energy_eV_per_atom": -1.055, "structure_is_from": "the Materials Project"}, {"formula": "TeO2", "space_group": "P4_32_12", "share_of_atoms": 0.167, "formation_energy_eV_per_atom": -1.155, "structure_is_from": "the Materials Project"}], "energy_above_that_mixture_meV_per_atom": -8}, "notes_on_the_results": {"notes": ["Through its 6 O, Fe shares edges with 1 Rh and 1 Te, and corners with 4 Rh and 4 Te. Through its 6 O, Rh shares edges with 1 Fe and 1 Te, and corners with 4 Fe and 4 Te. Through its 6 O, Te shares edges with 1 Fe and 1 Rh, and corners with 4 Fe and 4 Rh.", "The relaxed crystal is itself among the listed phases, one from Alexandria.", "Occupations of the d shells' natural orbitals, out of 1 for each spin, with U = 2.5 eV on Fe: Fe, majority 1.00 × 3, 0.99 × 2 and minority 0.25, 0.23, 0.12, 0.11, 0.06."]}, "run_times": {"relaxation_and_ground_state": ["The learned potential PET-OMat, first guess at the structure, which DFT may not use (18 atoms): 11 s on 4 vCPUs (AMD EPYC).", "r²SCAN+U single point, 8 runs (18 atoms): from 19 s (75 k-points, spin-polarised) to 66 s (192 k-points, spin-polarised) on 4 vCPUs (AMD EPYC), summing to 4.6 min.", "r²SCAN+U single point, 8 runs (spin-polarised): from 16 s (36 atoms, 75 k-points, light settings) to 75 s (36 atoms, 96 k-points) on 16 vCPUs (AMD EPYC), summing to 4.2 min.", "r²SCAN+U relaxation, 2 runs (18 atoms, spin-polarised): 22 s (100 k-points, 7 steps) and 39 s (192 k-points, 8 steps) on 16 vCPUs (AMD EPYC).", "r²SCAN+U search for the lowest filling of the orbitals (18 atoms, 18 k-points, spin-polarised, light settings): 38 s on 4 vCPUs (AMD EPYC).", "r²SCAN+U single point with band energies, 3 runs (36 atoms, spin-polarised): from 32 s (24 k-points, bands at 12 k-points) to 1.9 min (96 k-points, bands at 71 k-points) on 16 vCPUs (AMD EPYC), summing to 3.5 min.", "r²SCAN+U+SOC single point with band energies (36 atoms, 24 k-points, bands at 12 k-points): 7.2 min on 16 vCPUs (AMD EPYC).", "Together these used 4.6 vCPU-hours."]}}